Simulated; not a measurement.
{"step": "tmm* → CH2C(CH)CH2* + H*", "abbreviations": {"tmm": "trimethylenemethane, C4H6"}, "face": "θ-CuAl₂(001)", "about": "Part of a network of reactions for the thermal atomic layer deposition of CuAl2 on itself. The slab was cut from the crystal at rev-vdW-DF2's lattice (a = 6.044, c = 4.870 Å), and is 7.1 Å thick, with its lowest 55% of atoms held and Al outermost. In rev-vdW-DF2 it had the lowest surface energy of 29 endings of 9 low-index faces that aren't polar, each in its smallest cell, at chemical potentials midway between those of the film's equilibria with its two neighbouring solids. In rev-vdW-DF2's tests of this slab with Cl, CO and an adatom, a finer k-mesh than the energies' moved an energy of adsorption by up to 0.07 eV (5.8%), a wider cell (where the site was the same) by 0.02 eV (1.8%), and more held layers by 0.10 eV (8.0%), where the percentages are of those energies' mean size. The film is taken to be this form of the crystal, though it may grow in another, or be amorphous.", "method": "Plane-wave PAW DFT in our DFT code. rev-vdW-DF2 made the structures and vibrations, from starts that learned potentials proposed, and r²SCAN+rVV10, optB88-vdW and RPBE are single points on those structures. optB88-vdW is close kin to rev-vdW-DF2, so their agreement shows little, and RPBE has no dispersion, so it binds large fragments too weakly. A star marks what is adsorbed. Each fragment is alone in its cell on a clean face, where a film that grows is crowded and rough. Energies are electronic, with no zero-point energy unless they say so. The slab is Al64Cu24, with its lowest 48 atoms held, in a cell of 1.46 nm² by 22.5 Å, with a dipole correction. Its k-mesh is 3×3 for structures and 3×3 for energies, which are extrapolated from a Gaussian smearing of 0.2 eV. Each energy had a search for lower electronic states. rev-vdW-DF2's also tested for a magnet, and the other methods have spin only where it found one. Wavenumbers are with the slab held still, so by the reduced mass the stretch of a bond to one of its atoms is too low, by up to about half where that atom is much the lighter. Reactants and products are each at their lowest found, and apart, from runs that aren't among those timed here. Atoms count as bonded within 1.22 times the sum of their covalent radii plus 0.1 Å, and hollows of different stacking aren't told apart.", "search": "The learned potential PET-MAD began 18 scans and 40 guesses with the bonds half made, and refined the lowest, which it also tried at 24 other places. Another learned potential climbed from 32 copies of the lowest tops. DFT tried 4 of the lowest paths, and a lower one may exist. Moves between sites and conformers are taken to be faster than the step. One calculator jumped between all these structures, which is the likely cause of any warning on its trajectory's energy.", "known_errors": ["Against 15 barriers of small molecules on Ru, Rh, Ir and NiAl, derived from measurements (three are those of functionals that match molecular beams, one of them RPBE), the mean absolute error was 0.41 eV (46% of the mean size) in rev-vdW-DF2, 0.50 (55%) in r²SCAN+rVV10, 0.35 (39%) in optB88-vdW and 0.16 (18%) in RPBE. On average rev-vdW-DF2 put the 7 from the gas 0.56 eV (77%) too low, the 5 splittings on the surface 0.29 eV (31%) too low and the 3 recombinations 0.28 eV (22%) too high. In rev-vdW-DF2, 29 differences between them of over 0.2 eV (0.87 on average) were 58% off, and 86% had the right sign. So rev-vdW-DF2 missed our pass mark (0.2 eV and 25%, with differences under 50% off and 85% right in sign). RPBE met it. Trends between faces are barely tested. No measured case had a halogen, a precursor or a large ligand, or was on Mo or a silicide.", "A random 162 steps were searched again on PET-MAD alone, about three times as hard and from another seed. In rev-vdW-DF2 its top was over 0.1 eV lower (about 14% of a typical barrier) in 24, and that much higher in 11. Only 10 of the lower ones were converged saddles that lead to the products, and those were at most 0.5 eV lower.", "As a test of the program alone, VASP made r²SCAN+rVV10 single points on the same structures for 1099 steps of smaller fragments without spin. Its barriers differed from our DFT code's by a mean 0.004 eV (0.6% of their mean size), and by at most 0.03."], "outcome": "The top is a saddle that was converged on DFT's forces, with a negative curvature along its mode. DFT relaxations from its two sides gave the structures before and after it. Those could stop at 0.05 eV/Å, so either may be a shelf and no true minimum.", "top_above_the_reactants_eV": {"rev-vdW-DF2": 1.88, "r²SCAN+rVV10": 2.06, "optB88-vdW": 1.82, "RPBE": 1.95, "range": "0.24 eV, 12% of their mean size (0.24 eV without RPBE)"}, "reaction_energy_eV": {"rev-vdW-DF2": 0.76, "r²SCAN+rVV10": 0.96, "optB88-vdW": 0.67, "RPBE": 0.81, "range": "0.29 eV, 36% of their mean size (0.29 eV without RPBE)", "signs": "agree"}, "rates": {"about": "By transition-state theory, at kT/h over the highest in free energy of the top and the two sides, with no tunnelling, diffusion or count of equivalent paths. Where two fragments meet, a constant is per site, and is to be multiplied by both coverages. The adsorbate's atoms vibrate harmonically on a rigid slab, with imaginary modes and those under 50 cm⁻¹ raised to that, which understates the entropy of what is loosely bound.", "°C": [200, 300, 400], "forward": {"rev-vdW-DF2_zero_point_change_to_the_top_eV": -0.21, "rev-vdW-DF2_prefactor_over_the_top_at_300_°C_per_s": "7.6e+12", "log10_rate_constant_per_s": {"rev-vdW-DF2": [-5.1, -1.9, 0.4], "r²SCAN+rVV10": [-6.9, -3.4, -0.9], "optB88-vdW": [-4.4, -1.3, 0.9], "RPBE": [-5.8, -2.4, -0.1], "range": [2.5, 2.1, 1.8], "range_without_RPBE": [2.5, 2.1, 1.8]}}, "backward": {"rev-vdW-DF2_zero_point_change_to_the_top_eV": -0.04, "rev-vdW-DF2_prefactor_over_the_top_at_300_°C_per_s": "1.0e+13", "log10_rate_constant_per_s": {"rev-vdW-DF2": [1.4, 3.5, 4.9], "r²SCAN+rVV10": [1.7, 3.7, 5.1], "optB88-vdW": [1.1, 3.2, 4.7], "RPBE": [1.2, 3.3, 4.8], "range": [0.6, 0.5, 0.4], "range_without_RPBE": [0.6, 0.5, 0.4]}}}, "in_rev-vdW-DF2": {"apart": {"tmm*": "C to 1 Al (×3)", "CH2C(CH)CH2*": "C to 2 Al; C to 1 Al (×2)", "H*": "H to 1 Al"}, "along_the_path": {"before": {"eV_against_the_top_on_the_structures_mesh": -1.88, "parting_C1–H2_Å": 1.1, "bonded": "C to 1 Al (×3)"}, "top": {"eV_against_the_top_on_the_structures_mesh": 0.0, "parting_C1–H2_Å": 1.82, "bonded": "C to 1 Al (×3); H to 1 Al"}, "after": {"eV_against_the_top_on_the_structures_mesh": -0.52, "parting_C1–H2_Å": 2.96, "bonded": "C to 1 Al (×3); H to 1 Al"}}, "at_the_top": {"bonds_to_the_slab_Å": {"C1–Al(s)": [1.96], "H2–Al(s)": [1.69], "C5–Al(s)": [2.08], "C8–Al(s)": [2.06]}, "own_bonds_Å": {"C1–C4": 1.42, "C4–C5": 1.46, "C4–C8": 1.46}, "bader_charge_e": -2.29, "bader_charges_e": {"C1": -0.75, "C4": -0.02, "C5": -0.55, "C8": -0.55}, "work_function_eV": {"clean": 4.06, "with_it": 4.0}, "largest_move_of_a_slab_atom_Å": 0.86, "wavenumbers_cm-1": "802i 133 145 194 343 364 379 412 451 542 636 656 715 750 852 877 936 1010 1025 1073 1246 1302 1377 1399 1418 2964 2973 3033 3039 3048", "structure_Å": "C1 0.00 0.00 2.06; H2 -0.39 1.65 1.39; H3 -0.71 0.48 2.74; C4 1.39 0.16 2.32; C5 1.97 1.48 2.46; H6 1.28 2.25 2.85; H7 2.95 1.52 2.95; C8 2.29 -0.99 2.20; H9 3.26 -0.82 2.69; H10 1.84 -1.93 2.54; Al(s) -0.62 -0.93 0.44; Al(s) -1.15 2.52 0.16; Al(s) 2.23 1.99 0.46; Al(s) 2.77 -1.42 0.25"}}, "doubts": ["Some of these results are doubtful; see the notes after them."], "notes_on_the_results": {"doubts": ["CH2C(CH)CH2* moves an atom of the slab by 0.87 Å, so it doesn't simply lie on the face as that was cut.", "The top moves an atom of the slab by 0.86 Å, so it doesn't simply lie on the face as that was cut."]}, "run_times": ["a search for a fragment's poses with the learned potential PET-MAD (98 atoms): 412 s on 16 vCPUs (AMD EPYC).", "a search for a step's saddles with the learned potential PET-MAD (98 atoms): 1,210 s on 16 vCPUs (AMD EPYC).", "rev-vdW-DF2 search for a saddle and its ends in our DFT code, with the learned potential PET-MAD choosing the steps, 2 runs (98 atoms): 866 to 1,570 s each on 16 vCPUs (AMD EPYC, Intel Xeon).", "rev-vdW-DF2 relaxation of a slab in our DFT code (88 atoms): 45 s on 16 vCPUs (AMD EPYC).", "rev-vdW-DF2 single point on a slab in our DFT code, with a search for lower electronic states, 3 runs (88 to 98 atoms): 23 to 689 s each on 16 vCPUs (AMD EPYC, Intel Xeon).", "r²SCAN+rVV10 single point on a slab in our DFT code, with a search for lower electronic states, 2 runs (88 to 98 atoms): 96 to 124 s each on 16 vCPUs (AMD EPYC).", "optB88-vdW single point on a slab in our DFT code, with a search for lower electronic states, 2 runs (88 to 98 atoms): 29 to 78 s each on 16 vCPUs (AMD EPYC, Intel Xeon).", "RPBE single point on a slab in our DFT code, with a search for lower electronic states, 2 runs (88 to 98 atoms): 28 to 110 s each on 16 vCPUs (AMD EPYC, Intel Xeon).", "searches for saddles and their ends with a learned potential, and not DFT (98 atoms): 21 s on one shared H100.", "rev-vdW-DF2 force constants of an adsorbate by finite differences in our DFT code, 2 runs (98 atoms): 785 to 826 s each on 16 vCPUs (AMD EPYC)."]}